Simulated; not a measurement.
{"formula": "CaLaTi2O6", "space_group": "Pc", "property": "relaxed structure and formation energy", "method": {"name": "r²SCAN+U (U = 1.4 eV on Ti)", "program": "dft", "known_error": "On oxides and halides with a U in our tests, it missed measured formation enthalpies by 0.03 eV per atom and volumes by 1% on average. Its competing phases and elements may have used any of our builds. Put on one zero, their energies agreed within 0.13 meV per atom in nine of ten, but about one magnetic run in fifty ended in another state."}, "notes": ["A learned potential took the relaxation's first steps, and DFT finished it. No distortion of lower symmetry was looked for, except any that an order of spins or orbitals brings, so the crystal may be unstable against one.", "The hull is built from a list of measured and predicted phases of these elements, in the same method. Most of those were relaxed by a learned potential and then loosely by DFT, which in a few left the potential's cell as it was.", "The energies of the metals with a U, and of O₂, F₂ and Cl₂, each have a shift that is fitted to measured formation enthalpies.", "A label such as Ti1 counts that element's sites, in the structure's order.", "The formation energy is relative to fcc Ca, double hcp La, Ti's fitted energy and O₂'s fitted energy.", "In our tests on six oxides and oxyhalides of Ti or V with one d electron, the gap in r²SCAN with a U was 0.1 to 0.7 eV too narrow in three, but about 0.8 too wide in the three whose measured gaps are only 0.1 to 0.2 eV.", "r²SCAN+U can choose the wrong magnetic order, or give one to a crystal that really has none.", "A U can give moments to a compound with one d electron that really has none, as it does the metal SrVO₃, and VO₂, whose ions really pair.", "With a U, an order of the d orbitals can distort a crystal far more than it really does."], "caution": "Some of these results are doubtful; see the notes after them.", "structure": {"cell": {"a": 5.499, "b": 5.527, "c": 9.522, "beta": 124.73}, "sites": [["Ca", "2a", 0, 0.2049, 0], ["La", "2a", 0.486, 0.2846, 0.4988], ["Ti", "2a", 0.2418, 0.2485, 0.7501], ["Ti", "2a", 0.7395, 0.2521, 0.2486], ["O", "2a", 0.0725, 0.0338, 0.2879], ["O", "2a", 0.3991, 0.4657, 0.2066], ["O", "2a", 0.4877, 0.0342, 0.7102], ["O", "2a", 0.5664, 0.2641, 0.9936], ["O", "2a", 0.9254, 0.229, 0.5045], ["O", "2a", 0.9919, 0.458, 0.792]], "relaxed_in": "r²SCAN+U (U = 1.4 eV on Ti)", "before_relaxation": {"source": "a guess, made by putting other elements into another crystal's structure, and relaxing or resizing it with learned potentials", "space_group": "Pmn2_1", "cell": {"a": 7.77, "b": 5.529, "c": 5.476}, "sites": [["Ca", "2a", 0, 0.2088, 0], ["La", "2a", 0, 0.7174, 0.4858], ["Ti", "4b", 0.2494, 0.2497, 0.4911], ["O", "2a", 0, 0.2635, 0.5678], ["O", "2a", 0, 0.769, 0.9271], ["O", "4b", 0.2105, 0.4637, 0.2034], ["O", "4b", 0.2149, 0.969, 0.2726]]}}, "values": {"formation_energy_eV_per_atom": -3.519, "energy_above_hull_meV_per_atom": 0, "band_gap_eV": 0.26, "gap_is_direct": false, "least_direct_gap_eV": 0.69, "density_g_per_cm3": 5.18, "volume_Å3_per_atom": 11.89, "magnetic_order": "ferromagnetic", "kind_of_order_is_decided_in_this_method": true, "net_moment_μB_per_formula_unit": 1.0, "dimensions_of_bonding": 3, "is_polar": true, "nearest_neighbours_Å": {"Ti–O": 1.95, "Ca–O": 2.37, "La–O": 2.4}, "neighbours": {"Ca": "8 O at 2.37 to 2.75 Å [2 more O at 3.16 to 3.17 Å]", "La": "10 O at 2.40 to 3.13 Å [2 more O at 3.27 to 3.31 Å]", "Ti1": "6 O at 1.95 to 2.00 Å [TiO₆ octahedron]", "Ti2": "6 O at 1.99 to 2.05 Å [TiO₆ octahedron]", "O1 and O3": "2 Ti at 1.95 to 2.04 Å (156° apart), 1 La at 2.43 to 2.44 Å and 2 Ca at 2.61 to 2.75 Å", "O2 and O6": "2 Ti at 1.96 to 2.05 Å (153° apart), 1 Ca at 2.40 to 2.42 Å and 2 La at 2.67 to 2.76 Å", "O4": "2 Ti at 1.96 and 2.04 Å (154° apart), 1 Ca at 2.37 Å and 2 La at 2.54 and 3.07 Å", "O5": "2 Ti at 1.97 and 2.04 Å (157° apart), 1 La at 2.40 Å and 1 Ca at 2.44 Å"}, "shortest_distances_of_other_pairs_Å": {"Ca–Ti": 3.18, "La–Ti": 3.22, "Ca–La": 3.81, "Ti–Ti": 3.89}, "lowest_mixture_of_other_formulas": [{"formula": "Ca3LaTi4O12", "space_group": "Pm", "share_of_atoms": 0.667, "formation_energy_eV_per_atom": -3.488, "structure_is_by_analogy": true}, {"formula": "LaTiO3", "space_group": "Pnma", "share_of_atoms": 0.333, "formation_energy_eV_per_atom": -3.576, "structure_is_from": "the Materials Project"}], "energy_above_that_mixture_meV_per_atom": -2}, "notes_on_the_results": {"notes": ["The crystal's relaxation began in space group Pmn2_1 with 20 atoms in the primitive cell, and didn't keep that symmetry.", "Through its 8 O, Ca shares faces with 1 La and 2 Ti, edges with 4 La and 4 Ti, and corners with 4 Ca, 1 La and 2 Ti. Through its 10 O, La shares faces with 1 Ca and 4 Ti, edges with 4 Ca and 4 Ti, and corners with 1 Ca and 8 La. Through its 6 O, each Ti shares faces with 1 Ca and 2 La, edges with 2 Ca and 2 La, and corners with 1 Ca and 6 Ti (Ti–O–Ti 153 to 157°).", "No other structure of this formula was found to lie lower.", "Occupations of the d shells' natural orbitals, out of 1 for each spin, with U = 1.4 eV on Ti: Ti1, majority 0.29, 0.28, 0.26, 0.23, 0.16 and minority 0.28, 0.27, 0.16, 0.15 × 2; Ti2, majority 0.83, 0.25, 0.22, 0.14, 0.13 and minority 0.23, 0.21, 0.12, 0.11, 0.09.", "The electrons with a U may settle in several states, and this is the lowest that a search found in this cell. The orbitals with a U have less symmetry than the starting structure, and the atoms were free to follow.", "The band gap is indirect, from the zone-boundary point k = (0.5, 0, 0) to Γ. Both edges of the gap belong to the majority spin. The least direct gap within one spin lies at a point near k = (0.05, 0, 0.14). Here k is in the reciprocal axes of the conventional cell."]}, "run_times": {"relaxation_and_ground_state": ["The learned potential PET-MAD, first guess at the structure, which DFT may not use (20 atoms): 14 s on 4 vCPUs (AMD EPYC).", "r²SCAN+U single point, 10 runs (20 atoms): from 17 s (72 k-points, light settings) to 2.5 min (72 k-points, spin-polarised, light settings) on 4 vCPUs (AMD EPYC), summing to 7.3 min.", "r²SCAN+U single point, 35 runs: from 12 s (20 atoms, 60 k-points, spin-polarised, light settings) to 2.5 min (40 atoms, 36 k-points, spin-polarised, light settings) on 16 vCPUs (AMD EPYC), summing to 28 min.", "r²SCAN+U search for the lowest filling of the orbitals, 3 runs (20 atoms, spin-polarised, light settings): from 19 s (12 k-points) to 5.6 min (18 k-points) on 4 vCPUs (AMD EPYC), summing to 8.1 min.", "r²SCAN+U relaxation, 10 runs: from 23 s (20 atoms, 72 k-points, 7 steps) to 5.0 min (40 atoms, 90 k-points, spin-polarised, 7 steps) on 16 vCPUs (AMD EPYC), summing to 29 min.", "r²SCAN+U single point, 2 runs (20 atoms, 72 k-points, spin-polarised, light settings): 45 to 56 s each on 16 vCPUs (AMD EPYC).", "r²SCAN+U single point with band energies, 3 runs (20 atoms, 392 k-points, spin-polarised): from 67 s (bands at 10 k-points) to 1.8 min (bands at 165 k-points) on 16 vCPUs (AMD EPYC), summing to 4.0 min.", "Together these used 18 vCPU-hours."]}}